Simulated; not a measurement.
{"material": "amorphous Zr₀.₈Y₀.₂O₁.₆₃N₀.₁₈ on GaN", "family": "amorphous insulators on GaN and silicon carbide", "design": {"channel": "GaN", "host": "Zr", "guest": "Y", "share": 0.2, "nitrogen": 0.1}, "what": "one cell of amorphous Zr₀.₈Y₀.₂O₁.₆₃N₀.₁₈", "formula": "Y7Zr28N7O56", "method": "Quenched from the melt with the learned potential PET-MAD, which also gave the vibrations, and relaxed with its cell in r²SCAN (our DFT code). The gap with vibrations is from one snapshot, so its difference from the gap at rest is noisy. A gap is at Γ. It passes over one filled level for every 20 anions, and up to as many empty ones that are spread over fewer than ten atoms. The optical permittivity is from r²SCAN in VASP.", "check_against_measurements": {"summary": "Barriers for holes were compared with 18 photoemission values from three groups, mostly of simple oxides on GaN. A change of insulator within one group's values was 0.63 eV off, against 1.03 eV for predicting no change, but among the metal oxides alone it was hardly better than predicting no change. Barriers for electrons failed the same check (1.6 eV off, no better than no change), and oxynitrides, the interface's own dipole and the other properties are unchecked.", "properties": {"barrier for holes": {"bar": "missed, with an error in a change of 0.63 eV, where 0.5 was allowed and predicting no change gives 1.03", "least_change_taken_as_resolved": "0.65 eV"}}, "failed": {"barrier for electrons": "an error in a change of 1.63 eV, against a bar of 0.50 and 1.60 for predicting no change"}}, "known_limit": "Against 12 measured cases on GaN and SiC, ten of this method's conduction edges were within about 0.8 eV, as often high as low. MgO's was about 3 eV too low, and that of an oxide of Al and Ti 1.5 eV too high. So a change in the barrier for electrons between insulators was no better than predicting none.", "caveats": ["By our own rule, a cell is partly crystallised if its cations' strongest Bragg peak is over half a perfect crystal's. Glassy ones have 0.15 to 0.4 of it, and some lie between.", "The hybrid's gaps of these glasses can miss those of real films by about 2 eV either way. Silica's is 9.9 eV against a measured 8.9 (Afanas'ev and Stesmans, 2000), and MgO's barriers on GaN are 2.3 eV for holes and 0.1 for electrons, against a measured 1.2 and 2.8 (Supardan and colleagues, 2019)."], "quench_ps": 13.8, "partly_crystallised": false, "density_g_cm3": 5.165, "optical_permittivity_zz": 4.657, "gap_ev": {"r2scan": 3.508, "hse06": 4.407, "dielectric_dependent_pbe0": 4.866, "dielectric_dependent_pbe0_with_vibrations": 4.846}, "cations": {"Y": {"anions_around": 6.857, "median_bond_angstrom": 2.359}, "Zr": {"anions_around": 6.214, "median_bond_angstrom": 2.14}}, "largest_force_left_ev_angstrom": 0.021, "structure_from_learned_potential": {"lattice_angstrom": [[11.038, 0.0, 0.0], [0.0, 11.038, 0.0], [0.0, 0.0, 11.038]], "sites_fractional": [["Y", 0.8134, 0.2537, 0.3519], ["Zr", 0.299, 0.0561, 0.3459], ["Y", 0.6777, 0.047, 0.8167], ["Zr", 0.2045, 0.0833, 0.6164], ["Zr", 0.7587, 0.012, 0.0916], ["O", 0.5978, 0.8423, 0.7833], ["O", 0.6571, 0.785, 0.439], ["Zr", 0.1094, 0.7782, 0.7588], ["O", 0.6768, 0.0053, 0.5976], ["O", 0.7954, 0.6747, 0.0217], ["N", 0.3244, 0.7163, 0.7868], ["O", 0.339, 0.2347, 0.9504], ["O", 0.9814, 0.6027, 0.4663], ["Zr", 0.8615, 0.9557, 0.5812], ["O", 0.5435, 0.6421, 0.0053], ["O", 0.7942, 0.4359, 0.0008], ["O", 0.9706, 0.3356, 0.2818], ["O", 0.7555, 0.313, 0.5382], ["Zr", 0.4219, 0.8901, 0.7336], ["O", 0.2393, 0.3602, 0.2157], ["Zr", 0.4675, 0.9893, 0.108], ["O", 0.1071, 0.3172, 0.0278], ["Y", 0.9629, 0.7585, 0.113], ["O", 0.9666, 0.4135, 0.7682], ["Zr", 0.3363, 0.5291, 0.2895], ["O", 0.2456, 0.9556, 0.7561], ["Zr", 0.2307, 0.9401, 0.955], ["Zr", 0.6634, 0.7737, 0.949], ["O", 0.5989, 0.1714, 0.3952], ["O", 0.1612, 0.9763, 0.4649], ["O", 0.5905, 0.095, 0.013], ["O", 0.4913, 0.0748, 0.7492], ["N", 0.4014, 0.1529, 0.2051], ["O", 0.0299, 0.3531, 0.5312], ["N", 0.0803, 0.8371, 0.9348], ["Zr", 0.46, 0.2586, 0.8192], ["Zr", 0.3315, 0.6318, 0.6177], ["O", 0.5744, 0.3736, 0.1004], ["O", 0.277, 0.9823, 0.1227], ["O", 0.8377, 0.1476, 0.975], ["Zr", 0.0539, 0.5169, 0.6159], ["O", 0.6463, 0.2537, 0.8384], ["O", 0.713, 0.5712, 0.5353], ["O", 0.9921, 0.6397, 0.7542], ["Zr", 0.2274, 0.1929, 0.1053], ["Zr", 0.1244, 0.3128, 0.3605], ["Zr", 0.5379, 0.1062, 0.5519], ["Zr", 0.6555, 0.7065, 0.6517], ["O", 0.8076, 0.7846, 0.6214], ["N", 0.7944, 0.9159, 0.9383], ["Zr", 0.7107, 0.2785, 0.009], ["O", 0.0945, 0.8359, 0.2605], ["O", 0.7204, 0.6314, 0.8048], ["O", 0.3345, 0.5473, 0.1032], ["O", 0.0128, 0.9159, 0.6881], ["O", 0.8483, 0.0843, 0.7228], ["Zr", 0.3853, 0.5756, 0.9235], ["Zr", 0.1272, 0.7048, 0.3837], ["O", 0.2273, 0.4679, 0.6707], ["N", 0.2728, 0.1988, 0.4701], ["O", 0.3041, 0.2367, 0.7065], ["O", 0.2328, 0.4581, 0.4403], ["O", 0.4522, 0.3842, 0.373], ["O", 0.1574, 0.6881, 0.5879], ["Y", 0.9042, 0.2613, 0.6542], ["Zr", 0.1487, 0.4873, 0.0857], ["Zr", 0.0187, 0.9919, 0.3294], ["O", 0.6215, 0.8786, 0.1146], ["O", 0.076, 0.1663, 0.7154], ["O", 0.0063, 0.5857, 0.0168], ["O", 0.215, 0.5003, 0.9136], ["O", 0.4362, 0.92, 0.2955], ["N", 0.1498, 0.5922, 0.2508], ["O", 0.4731, 0.7624, 0.5921], ["O", 0.3193, 0.6871, 0.4166], ["O", 0.9005, 0.9568, 0.19], ["O", 0.5091, 0.6262, 0.281], ["Zr", 0.3397, 0.3526, 0.5565], ["Y", 0.1653, 0.3176, 0.8371], ["Y", 0.6701, 0.5536, 0.1537], ["Zr", 0.5364, 0.2695, 0.2479], ["O", 0.928, 0.8512, 0.4335], ["O", 0.4636, 0.5133, 0.5718], ["O", 0.4488, 0.4409, 0.8275], ["O", 0.5139, 0.2843, 0.6067], ["N", 0.1381, 0.1291, 0.2676], ["O", 0.4186, 0.9142, 0.9386], ["Zr", 0.8779, 0.5556, 0.8893], ["Y", 0.9693, 0.0239, 0.8704], ["O", 0.8231, 0.666, 0.2529], ["Zr", 0.489, 0.7729, 0.3859], ["O", 0.3931, 0.9914, 0.5518], ["Zr", 0.6157, 0.4194, 0.4916], ["Zr", 0.8232, 0.6957, 0.4253], ["O", 0.9117, 0.0951, 0.457], ["O", 0.1381, 0.0949, 0.9581], ["O", 0.685, 0.413, 0.3207], ["O", 0.7175, 0.1905, 0.1853]]}, "structure_after_r2scan": {"lattice_angstrom": [[11.127, 0.022, 0.197], [0.022, 10.992, 0.006], [0.197, 0.006, 10.966]], "sites_fractional": [["Y", 0.8121, 0.2516, 0.348], ["Zr", 0.2966, 0.0545, 0.345], ["Y", 0.6776, 0.0454, 0.8144], ["Zr", 0.2003, 0.0789, 0.6185], ["Zr", 0.7555, 0.0114, 0.0908], ["O", 0.5955, 0.8408, 0.7849], ["O", 0.6611, 0.7869, 0.4307], ["Zr", 0.1116, 0.7794, 0.7614], ["O", 0.6812, 0.0049, 0.5957], ["O", 0.7956, 0.6752, 0.0236], ["N", 0.3224, 0.717, 0.7873], ["O", 0.342, 0.2381, 0.9511], ["O", 0.9829, 0.605, 0.4714], ["Zr", 0.8666, 0.9543, 0.5794], ["O", 0.5446, 0.6415, 0.0043], ["O", 0.7926, 0.4345, 0.0005], ["O", 0.9716, 0.338, 0.2866], ["O", 0.7544, 0.3131, 0.5367], ["Zr", 0.4215, 0.8892, 0.7352], ["O", 0.24, 0.3624, 0.2173], ["Zr", 0.4654, 0.9886, 0.1063], ["O", 0.1077, 0.3192, 0.0332], ["Y", 0.9613, 0.7583, 0.114], ["O", 0.9654, 0.4142, 0.7713], ["Zr", 0.3354, 0.5313, 0.2915], ["O", 0.2447, 0.9538, 0.7581], ["Zr", 0.2271, 0.9404, 0.9605], ["Zr", 0.6662, 0.7723, 0.9487], ["O", 0.6007, 0.1734, 0.3953], ["O", 0.1615, 0.9707, 0.4618], ["O", 0.5918, 0.0942, 0.0115], ["O", 0.4929, 0.0744, 0.7489], ["N", 0.4028, 0.1525, 0.2048], ["O", 0.0284, 0.3522, 0.5352], ["N", 0.0769, 0.8401, 0.9375], ["Zr", 0.4608, 0.2607, 0.8139], ["Zr", 0.3315, 0.6303, 0.6167], ["O", 0.5725, 0.3741, 0.0994], ["O", 0.2755, 0.9869, 0.1261], ["O", 0.8367, 0.1488, 0.97], ["Zr", 0.0562, 0.5171, 0.6165], ["O", 0.6469, 0.2534, 0.8324], ["O", 0.7081, 0.5704, 0.5333], ["O", 0.995, 0.641, 0.7578], ["Zr", 0.2289, 0.1961, 0.1046], ["Zr", 0.1223, 0.3128, 0.3638], ["Zr", 0.5409, 0.1016, 0.5523], ["Zr", 0.6566, 0.7054, 0.6551], ["O", 0.8068, 0.7839, 0.6176], ["N", 0.7935, 0.9164, 0.935], ["Zr", 0.7077, 0.2777, 0.0037], ["O", 0.0947, 0.8382, 0.252], ["O", 0.726, 0.6326, 0.8054], ["O", 0.3336, 0.5538, 0.1059], ["O", 0.0179, 0.9172, 0.6855], ["O", 0.8495, 0.0823, 0.7206], ["Zr", 0.3876, 0.5776, 0.9251], ["Zr", 0.1268, 0.7145, 0.3872], ["O", 0.2256, 0.4663, 0.6745], ["N", 0.2664, 0.1963, 0.4719], ["O", 0.3022, 0.2336, 0.7089], ["O", 0.2299, 0.4573, 0.4447], ["O", 0.4491, 0.3815, 0.3726], ["O", 0.1593, 0.6883, 0.5895], ["Y", 0.8976, 0.2646, 0.6577], ["Zr", 0.1496, 0.4903, 0.0911], ["Zr", 0.0186, 0.9926, 0.3213], ["O", 0.6202, 0.8784, 0.1144], ["O", 0.0723, 0.1675, 0.7173], ["O", 0.0068, 0.5835, 0.0213], ["O", 0.2202, 0.4998, 0.9177], ["O", 0.4348, 0.9185, 0.2935], ["N", 0.1519, 0.5961, 0.2573], ["O", 0.4766, 0.7587, 0.592], ["O", 0.3199, 0.6903, 0.4165], ["O", 0.898, 0.961, 0.1875], ["O", 0.5106, 0.6242, 0.2816], ["Zr", 0.3364, 0.3489, 0.5558], ["Y", 0.1627, 0.3189, 0.8387], ["Y", 0.6707, 0.5515, 0.1534], ["Zr", 0.536, 0.2675, 0.2476], ["O", 0.9363, 0.8459, 0.4306], ["O", 0.4591, 0.5094, 0.5677], ["O", 0.4533, 0.4442, 0.8244], ["O", 0.5105, 0.282, 0.6055], ["N", 0.1381, 0.1325, 0.2699], ["O", 0.414, 0.9158, 0.9383], ["Zr", 0.8815, 0.5564, 0.8926], ["Y", 0.9707, 0.0274, 0.8688], ["O", 0.8284, 0.6598, 0.2529], ["Zr", 0.4931, 0.7733, 0.3854], ["O", 0.3956, 0.9896, 0.5531], ["Zr", 0.6132, 0.4172, 0.49], ["Zr", 0.8249, 0.6924, 0.4251], ["O", 0.9095, 0.0921, 0.4513], ["O", 0.1392, 0.0974, 0.9581], ["O", 0.6839, 0.4112, 0.3173], ["O", 0.7166, 0.1909, 0.181]]}, "run_times": ["r²SCAN and HSE06 on the channel's crystal in our DFT code (4 atoms): 11 s on 16 vCPUs (Intel Xeon).", "melt, quench and vibrations of the glass with PET-MAD, 6 runs (98 atoms): 2,125 to 4,148 s each on 4 vCPUs (AMD EPYC).", "r²SCAN relaxation of the glass in our DFT code, 6 runs (98 atoms): 139 to 574 s each on 16 vCPUs (Intel Xeon).", "levels of the glass in our DFT code, once with HSE06 and twice with dielectric-dependent PBE0, 6 runs (98 atoms): 274 to 1,052 s each on 16 vCPUs (Intel Xeon).", "melt and quench of the insulator on the channel with PET-MAD, 10 runs (289 atoms): 1,428 to 4,522 s each on 16 vCPUs (AMD EPYC).", "r²SCAN relaxation of the stack in our DFT code, 10 runs (379 atoms): 509 to 1,255 s each on 16 vCPUs (Intel Xeon)."]}